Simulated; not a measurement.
{"formula": "Cu2InAlSe4", "space_group": "I-4", "property": "infrared spectrum", "method": {"name": "r²SCAN, from the harmonic vibrations at Γ and the Born charges", "program": "dft", "known_error": "In our tests of r²SCAN on 200 measured infrared and Raman lines of 41 crystals, half of the frequencies were within 1.6% and nine in ten within 7%, soft ones worst, but no intensity was compared with a measurement."}, "notes": ["By symmetry, the optical modes are 3A, seen in Raman spectra alone; and 6B + 6E, seen in both Raman and infrared spectra.", "The lines are at their harmonic, transverse frequencies. Stability away from Γ wasn't calculated. Only some are described one by one, mostly the strongest. Intensities are areas, averaged over directions and for a mole of the formula as it's written. A relative one has the largest as 100. Brackets give the direction of the field that is absorbed. Only the main shares of the kinetic energy are given. A line with no motion named may still stretch bonds.", "The remaining notes are on the crystal's structure and ground state.", "r²SCAN puts Cu's and Ag's filled d levels too high, so such a compound's gap is typically 0.6 to 1.1 eV too narrow, and can close."], "structure": {"cell": {"a": 5.697, "c": 11.362}, "sites": [["Cu", "2a", 0, 0, 0], ["Cu", "2c", 0, 0.5, 0.25], ["In", "2b", 0, 0, 0.5], ["Al", "2d", 0, 0.5, 0.75], ["Se", "8g", 0.2337, 0.2369, 0.8681]], "relaxed_in": "r²SCAN", "starting_structure": "a calculated one from the Materials Project"}, "values": {"infrared_active_lines": 12, "strongest_line_cm-1": 343, "its_intensity_km_per_mol": 606, "total_intensity_km_per_mol": 1501, "highest_polar_longitudinal_frequency_cm-1": 358, "lines": [{"frequency_cm-1": 60, "symmetry": "E (⊥ c)", "relative_intensity": 0, "raman_active": true, "kinetic_energy": "Cu 51%, Se 35%"}, {"frequency_cm-1": 145, "symmetry": "E (⊥ c)", "relative_intensity": 11, "raman_active": true, "kinetic_energy": "Cu 65%, Se 25%", "motion": "stretches Cu–Se"}, {"frequency_cm-1": 167, "symmetry": "B (∥ c)", "relative_intensity": 10, "raman_active": true, "kinetic_energy": "Cu 45%, Se 35%, In 16%", "motion": "stretches Cu–Se"}, {"frequency_cm-1": 181, "symmetry": "B (∥ c)", "relative_intensity": 15, "raman_active": true, "kinetic_energy": "Se 64%, Cu 32%", "motion": "stretches Cu–Se"}, {"frequency_cm-1": 183, "symmetry": "E (⊥ c)", "relative_intensity": 9, "raman_active": true, "kinetic_energy": "Se 66%, Cu 34%", "motion": "stretches Cu–Se"}, {"frequency_cm-1": 209, "symmetry": "E (⊥ c)", "relative_intensity": 36, "raman_active": true, "kinetic_energy": "Se 64%, In 35%"}, {"frequency_cm-1": 221, "symmetry": "B (∥ c)", "relative_intensity": 11, "raman_active": true, "kinetic_energy": "Se 72%, In 24%"}, {"frequency_cm-1": 337, "symmetry": "B (∥ c)", "relative_intensity": 53, "raman_active": true, "kinetic_energy": "Al 82%, Se 17%", "motion": "stretches Al–Se"}, {"frequency_cm-1": 343, "symmetry": "E (⊥ c)", "relative_intensity": 100, "raman_active": true, "kinetic_energy": "Al 83%, Se 17%", "motion": "stretches Al–Se"}], "all_absorbing_lines_cm-1": [60, 74, 88, 91, 145, 167, 181, 183, 209, 221, 337, 343], "their_relative_intensities": [0, 1, 2, 0, 11, 10, 15, 9, 36, 11, 53, 100]}, "ground_state": {"method": "r²SCAN", "program": "dft", "energy_above_hull_meV_per_atom": 4, "magnetic_order": "none"}, "notes_on_the_results": {"notes": ["The Born charges, as means over directions and each element's atoms, are 0.94 for Cu, 2.87 for In, 2.47 for Al and −1.80 for Se."]}, "run_times": {"this_property": ["r²SCAN DFPT Γ-point phonons, permittivity and Born charges with their ground state (8 atoms, 200 k-points, 1,792-point k-mesh for the field's response in a reduced basis): 21 min on 16 vCPUs (AMD EPYC)."]}}